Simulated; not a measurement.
{"formula": "Pd6CuZn", "space_group": "P4/mmm", "property": "orbital make-up of the electronic states", "method": {"name": "r²SCAN, with Löwdin's projections of the states", "program": "our DFT code", "known_error": "In our tests on 61 crystals, our DFT code and VASP agreed within 0.05 eV on a centre and 1 point on a share nine times in ten, but another choice of orbitals often changes a share by 10 to 60% of itself, and typically moves a centre by 0.1 eV, or by 0.3 for an early metal's d and 0.7 for a metal's p."}, "notes": ["Our DFT code projects the states on free atoms' orbitals, made orthogonal by Löwdin's method, and our own script averages over energy, so counts and shares are approximate.", "A shell's centre is the mean energy of the middle 80% of its filled states, over all its element's atoms, and its marks are the means around their 10% and 90% points. Its count includes its share of the bonds, so a formally empty shell has one too.", "In our tests against measurement (in arXiv:1505.05245 and arXiv:2007.11150), r²SCAN put the d states of Zn and Cd 1.6 to 3.2 eV too high.", "Energies are from the Fermi level, and states are counted down to −12 eV, or −17 for Zn 3d. A shell may have gaps between its marks, so its centre is a mean and needn't be a level. Weight in a distant band can pull a mark far out, and the centre too.", "Densities of states are of both spins, and are converged to about 5%, except beside narrow peaks and in dips. Those at the Fermi level are averaged over about 0.1 eV, so beside a steep edge they take in its tail.", "The rest of the states lies in shells that aren't named, such as most elements' outer s, or in no orbital, as between the atoms. Most metals' empty p shells aren't projected on, so their neighbours' counts and shares take in part of that weight."], "structure": {"cell": {"a": 3.873, "c": 7.639}, "sites": [["Pd", "1a", 0, 0, 0], ["Pd", "1b", 0, 0, 0.5], ["Pd", "4i", 0, 0.5, 0.2487], ["Cu", "1c", 0.5, 0.5, 0], ["Zn", "1d", 0.5, 0.5, 0.5]], "relaxed_in": "r²SCAN", "starting_structure": "a calculated one from the Alexandria database"}, "values": {"filled_shells": {"Pd 4d": {"electrons_per_atom": 9.4, "centre_eV": -2.67, "lower_mark_eV": -4.7, "upper_mark_eV": -0.7}, "Cu 3d": {"electrons_per_atom": 9.8, "centre_eV": -2.2, "lower_mark_eV": -3.8, "upper_mark_eV": -0.9}, "Zn 3d": {"electrons_per_atom": 10.0, "centre_eV": -7.05, "lower_mark_eV": -7.1, "upper_mark_eV": -6.4}}, "states_at_the_fermi_level_per_eV_per_atom": 1.07, "mean_states_per_eV_per_atom_in_ranges_from_the_fermi_level": {"−1.5 to 0 eV": 1.59, "−0.3 to 0 eV": 1.04, "0 to 0.3 eV": 0.75, "0 to 1.5 eV": 0.37}, "shares_at_the_fermi_level_percent": {"Pd 4d": 85, "Cu 3d": 2, "the rest": 12}, "states_at_the_fermi_level_per_eV_per_atom_of_its_element": {"Pd 4d": 1.21, "Cu 3d": 0.2, "Zn 3d": 0.008}}, "ground_state": {"method": "r²SCAN", "program": "our DFT code", "energy_above_hull_meV_per_atom": 25, "magnetic_order": "none"}, "notes_on_the_results": {"notes": ["Within 1.5 eV of the Fermi level the density of states, per eV and atom and averaged over about 0.1 eV, is highest (2.30) at −1.00 eV. Within 1.5 eV of the Fermi level it is lowest (0.17) at the upper end of that range."]}, "run_times": {"this_property": ["Our DFT code, r²SCAN single point with density of states (8 atoms, 405 k-points, 2,601-point k-mesh for the density of states): 14 s on 16 vCPUs (AMD EPYC)."]}}